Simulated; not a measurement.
{"formula": "KNaTeO3·3H2O", "space_group": "P31c", "property": "surface energy and band edges", "of": {"face": "(1 0 -1 2)", "terminations": ["H, with H at 0.20 Å and OH2 at 0.44 Å beneath it as cut", "K, with NaO2 at 0.49 Å beneath it as cut"]}, "method": {"name": "r²SCAN on a slab", "program": "dft"}, "notes": ["The slab's two sides differ, so its energy and stress are their means, and any pair of numbers is in the order of the terminations.", "The slab is bare and stoichiometric. A learned potential (PET-OMat) chose its cut.", "The values leave out spin–orbit coupling.", "The remaining notes are on the crystal's structure and ground state.", "The gap in r²SCAN is typically 20 to 30% too narrow, by our tests."], "caution": "Some of these results are doubtful; see the notes after them.", "values": {"mean_surface_energy_J_per_m2": null, "ionisation_energy_eV": null, "electron_affinity_eV": null}, "structure": {"cell": {"a": 6.518, "c": 8.863}, "sites": [["K", "2b", "1/3", "2/3", 0], ["Na", "2b", "1/3", "2/3", 0.4283], ["H", "6c", 0.0232, 0.4319, 0.707], ["H", "6c", 0.0565, 0.6829, 0.6971], ["Te", "2a", 0, 0, 0.4694], ["O", "6c", 0.0049, 0.5491, 0.2648], ["O", "6c", 0.0937, 0.2888, 0.5657]], "relaxed_in": "r²SCAN", "starting_structure": "a measured one from the Crystallography Open Database", "slab": {"atoms": 150, "thickness_A": 17.4, "surface_cell": {"a": 6.52, "b": 14.35, "gamma": 90.0}}}, "ground_state": {"method": "r²SCAN", "program": "dft", "energy_above_hull_meV_per_atom": 0, "magnetic_order": "none"}, "notes_on_the_results": {"notes": ["As cut, the slab has an electric field inside, from a polar cut or from charge that passes between its sides, and it wasn't relaxed. Another termination of this face needn't have one. Such a field tilts a slab's levels, and makes its energy depend on its thickness. So its figures are unreliable, and none is given as a value.", "The cut breaks 9.6 K–O (2.84 to 3.01 Å) and 4.3 Na–O (2.37 to 2.48 Å) bonds per nm², besides 4.3 H–O (1.73 to 1.75 Å) contacts, for the two new faces together."], "on_the_method": {"known_error": "None applies, since it gives no value."}}, "run_times": {"this_property": ["The learned potential PET-OMat, first guess at the structure, which DFT may not use (30 atoms): 12 s on 4 vCPUs (Intel Xeon).", "The learned potential PET-OMat, screening and relaxations of candidate slabs, 6 runs: from 3.4 min (at most 128 atoms, 1 face) to 21 min (at most 128 atoms, 11 faces) on 16 vCPUs, summing to 42 min.", "r²SCAN relaxation in a fixed cell, 6 runs (cell with vacuum): from 19 s (60 atoms, 6 k-points, 8 steps) to 3.6 min (180 atoms, 4 k-points, 15 steps) on 16 vCPUs, summing to 6.4 min.", "r²SCAN single point, 11 runs (cell with vacuum): from 13 s (60 atoms, 12 k-points) to 1.9 min (180 atoms, 6 k-points) on 16 vCPUs, summing to 8.3 min.", "r²SCAN single point, 7 runs: from 17 s (30 atoms, 48 k-points) to 49 s (30 atoms, 60 k-points) on 4 vCPUs (Intel Xeon), summing to 4.2 min.", "r²SCAN single point with band energies, 3 runs (cell with vacuum): from 73 s (90 atoms, 12 k-points, bands at 20 k-points) to 96 s (180 atoms, 6 k-points, bands at 14 k-points) on 16 vCPUs, summing to 4.2 min.", "r²SCAN single point with band energies, 2 runs (30 atoms, bands at 1 k-point): 14 s (3×3×3 k-mesh) and 14 s (24 k-points) on 4 vCPUs (Intel Xeon).", "HSE06 single point with band energies (30 atoms, 3×3×3 k-mesh, bands at 2 k-points): 48 s on 16 vCPUs (Intel Xeon).", "HSE06 single point, 3 runs (4 k-points, cell with vacuum): from 24 s (60 atoms) to 4.0 min (120 atoms) on 16 vCPUs, summing to 5.5 min.", "Together these used 18 vCPU-hours.", "These runs were for 6 cuts of its faces together."]}}